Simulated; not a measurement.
{"formula": "La5Cu2Ga5", "space_group": "C2/m", "property": "plasma frequency and Fermi velocity", "method": {"name": "r²SCAN", "program": "The DFT code and BoltzTraP2 26.3.1", "known_error": "In our tests on 28 metals, its plasma frequencies missed the measured ones by 13% in the median and were mostly too high, most of all in the magnets Fe and FeSn, at 1.7 and 2.6 times the measured."}, "notes": ["BoltzTraP2 interpolated the bands from 518 irreducible k-points. The sums over the Fermi surface are at 300 K, without spin–orbit coupling. The plasma frequency is Drude's, unscreened. All electrons are taken to have one mean free path λ, which isn't calculated. Correlations that make electrons heavier are left out."], "structure": {"cell": {"a": 15.671, "b": 4.269, "c": 11.403, "beta": 127.96}, "sites": [["La", "2a", 0, 0, 0], ["La", "4i", 0.2942, 0, 0.4017], ["La", "4i", 0.3741, 0, 0.1909], ["Cu", "4i", 0.4012, 0, 0.7463], ["Ga", "2c", 0, 0, 0.5], ["Ga", "4i", 0.0671, 0, 0.3396], ["Ga", "4i", 0.3092, 0, 0.8687]], "relaxed_in": "r²SCAN", "starting_structure": "a calculated one from the Alexandria database"}, "values": {"plasma_frequency_eV": 2.54, "rms_fermi_velocity_1e5_m_per_s": 2.84, "resistivity_times_mean_free_path_1e-16_ohm_m2": 23.1, "lowest_plasma_frequency_eV": 1.82, "highest_plasma_frequency_eV": 3.21, "resistivity_times_mean_free_path_along_best_axis_1e-16_ohm_m2": 15.1, "resistivity_times_mean_free_path_along_worst_axis_1e-16_ohm_m2": 42.4}, "ground_state": {"method": "r²SCAN", "program": "dft", "energy_above_hull_meV_per_atom": 78, "magnetic_order": "none"}, "notes_on_the_results": {"notes": ["The plasma frequency is 3.21 eV along b, 2.39 at 7° from c and 1.82 at 7° from the normal to the bc plane, with a root mean square of 2.54. On their own k-mesh, these sums have 0.77 states per eV and atom at the Fermi level.", "The resistivity times λ is 15.1 × 10⁻¹⁶ Ω m² along b, 24.9 along c and 42.4 normal to the bc plane, with a harmonic mean of 23.1."]}, "run_times": {"this_property": ["r²SCAN single point with band energies, 5 runs (12 atoms, 180 k-points): from 12 s (bands at 85 k-points) to 66 s (bands at 320 k-points) on 16 vCPUs, summing to 3.3 min.", "BoltzTraP2, band interpolation and Boltzmann transport, 3 runs (12 atoms): from 2 s (9 bands, 85 irreducible k-points) to 3 s (10 bands, 518 irreducible k-points) on 4 vCPUs (Intel Xeon), summing to 8 s.", "Together these used 54 vCPU-minutes."]}}